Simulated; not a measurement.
{"property": "capture of carriers at a defect's level", "host": "hexagonal La₂O₃", "formula": "La2O3", "space_group": "P-3m1", "defect": "Cu on a site of La", "symbol": "Cu_La", "level": "(+1/0)", "series": ["Capture at the levels of Cu_La in hexagonal La₂O₃", "Capture at the (+1/0) level of Cu_La in hexagonal La₂O₃, alone and with a neighbouring defect", "Capture at the (+1/0) level of defects on a site of La in hexagonal La₂O₃", "Capture at the (+1/0) level of Cu on a cation's site, in several hosts"], "method": "Every value is calculated by DFT, and not measured, in our plane-wave PAW DFT code. Each is under its method's name: the screened hybrid HSE06; DD-r²SCAN, which is r²SCAN with a share of 1/ε∞ = 0.225 of unscreened exact exchange; the middle-range hybrid HISS; or plain r²SCAN, whose gap is too narrow. The cell has 120 sites, on r²SCAN's lattice, with one mean-value k-point and smooth cutoffs centred on 510 eV (HSE06 and HISS) and 540 eV (DD-r²SCAN and r²SCAN). Each charge's start came from a search of many sites, shapes and spins in r²SCAN and HSE06. HSE06 relaxed those starts. To find two states that a downhill path joins, one charge's structure is then given the other charge and relaxed. Each method relaxed both states at those spins, and followed each along the line through the minima, with closed shells kept unpolarised. Lower electronic states were searched for at both minima's structures, and not at the other points. The points take a looser SCF tolerance than the default, which moved a test's energy by under 0.2 meV. Where the carrier leaves its orbital on the defect, the difference of the two curves is extended as a straight line. Levels have Kumagai and Oba's correction (Phys. Rev. B 89, 195205), and count from that method's own band edges. The ions beyond the cell are added, as a second vibration that a point charge displaces, to the relaxation energies, Huang–Rhys factors, light, barriers and cross-sections. Cross-sections follow Alkauskas, Yan and Van de Walle (Phys. Rev. B 90, 075202), on each method's anharmonic curves. All take HSE06's electron–phonon coupling with the bands within 26 meV of the edge, uncorrected for the cell's charge, and a point charge's Sommerfeld factor at HSE06's harmonic mean mass. That analysis is by our own code. There is no spin–orbit coupling, dispersion term, vibrational entropy or narrowing of the gap by vibrations.", "lab_check": {"result": "This kind missed most of the marks that were set before it was compared with measurements. Only its levels passed. The figures are HSE06's, mostly for Si, Ge and GaN, and no gate oxide or silicon nitride was checked.", "levels": "Passed in HSE06 and DD-r²SCAN, and missed in the other two. 55 of 57 were found, and missed by 0.13 eV on average (10% of the gap), and by up to 0.67. DD-r²SCAN's missed by 0.13, HISS's by 0.18 and r²SCAN's by 0.28. Differences within a host missed by 0.14 eV, which is 90% of their mean size, though those over 0.2 eV had the right sign in 93% of pairs. The only three in oxides (Ga₂O₃ and ZnO) were all about 0.4 eV too shallow (34 to 71% of their depth). HSE06's gaps of GaN and AlN are 8% too narrow, and the other hybrids' 5 to 16% too wide. Oxides' gaps may be further off.", "relaxation_energies": "Missed. 20 were too large by 0.17 eV on average (53% of the measured mean), as an offset and not a factor, and the other hybrids' were larger still. In GaN about 0.07 eV of that comes from how the measured ones are defined. Changes within a host were good to 28%, and those over 0.1 eV had the right sign in 96% of pairs. Ten phonon energies were 37% too low, largely as they leave out the ions beyond the cell.", "light": "Missed. All 16 energies were too low, by 0.45 eV on average (17%; DD-r²SCAN's missed by 12% and HISS's by 11%) and by up to 1.3 in ZnO, though changes over 0.2 eV within a host all had the right sign. Ten widths in GaN were within 11% on average, but their order was unreliable.", "cross_sections": "Missed badly. 30 of 44 got a value. The 16 that release under three times their relaxation energy were off by a median factor of 10, and by up to 10⁵. The other 14 were off by a median factor of about 6,000, and by up to 10¹⁰ or more, nearly all too low, as were all 7 at attractive centres.", "barriers": "Missed. The cross-sections' own had a value for only 11, which missed by 0.02 eV on average, or as much as their size. Of the 16 classical barriers on the curves, 8 were under 0.1 eV, and the rest were 0.12 to 2.3 eV. So a high barrier or a small cross-section here doesn't show that the real capture is slow."}, "known_error": "A random sample, of 69 levels of 25 defects, was repeated in HSE06 in a cell about twice as large, at one k-point. In gaps over 2 eV the levels moved by 0.3% of the gap on average, the relaxation energies by 1.5% of their mean and the barriers by 5% of theirs. In narrower gaps those were 1.3%, 7% and 27%, the last mostly in a few cases. Cross-sections typically moved under twofold, but at worst by over 10⁵ (in Ge). By the later, fuller set of those repeats, about one in nine distances between the minima, and one in seven Huang–Rhys factors, moved by 10% or more. Searching 26 crossings in all coordinates changed their barriers by about 20% of their mean, and lowered 5 by over 0.1 eV. In a small cell, VASP's HSE06 repeated 172 sums of the two relaxation energies to 0.3% of their mean in the wider gaps, and to 0.5% in the narrower. In one more it ended in another electronic state, and was 55% higher. A barrier that rests on an extended curve is rough. Searching 47 defects again, with three times the random moves, found a state that was over 0.1 eV lower at 5 of their 154 stable charges (3%), all in oxides.", "definitions": "Q is the mass-weighted distance along the straight line from the higher charge's minimum (x = 0) to the lower's (x = 1). A charge's relaxation energy is its energy at the other's structure above its own minimum. Its phonon energy is from the cell's curvature along Q about that minimum, and its Huang–Rhys factor counts the phonons in its relaxation. A barrier on the curves is the least classical energy at which the two states meet, with the carrier at its band's edge. Tunnelling or a crossing off the line can make a real activation energy far lower, and a repulsive centre's field adds to it. Marcus's is (released − λ)²/4λ, for the mean relaxation energy λ, where the two are within twofold. A capture is inverted if it releases more than the final charge's relaxation energy. Light's energies are vertical ones, between the level and that band's edge. They're given where they lie in the gap and both charges keep the carrier on the defect, and don't show that it glows. A width is at half height, for a Gaussian. It takes one vibration along the line for all those in the cell, and so is narrower than they would give wherever soft and stiff ones both take part. A cross-section is for direct capture by many phonons alone, into one final structure, and is the coefficient over √(3kT/m), with the density-of-states mass. It leaves out capture through excited or hydrogen-like states, other vibrations, Auger capture and light, so a real one can be far larger. The carrier is taken to be in its band, though many oxides trap holes by themselves. A host's atom between the sites, with an empty site beside it, has sometimes just swung aside by about 1 Å, with its bonds whole. A small v is a vacancy.", "notes_with_values_in_HSE06_unless_they_name_another_method": ["In this host HSE06 traps a hole with no defect, about 0.29 eV from its band's edge. So a defect binds one only by as much as its level is deeper than that.", "Some of these results are doubtful; see the notes after them."], "band_gap_eV": {"HSE06": 5.24, "DD-r²SCAN": 6.03, "HISS": 5.89, "r²SCAN": 4.23}, "level_above_valence_band_eV": {"HSE06": 0.66, "DD-r²SCAN": 1.2, "HISS": 1.23, "r²SCAN": 0.05}, "distance_between_the_minima_u½Å": {"HSE06": 3.72, "DD-r²SCAN": 3.67, "HISS": 3.73, "r²SCAN": 2.18}, "longest_move_of_an_atom_Å": {"HSE06": 0.21, "DD-r²SCAN": 0.2, "HISS": 0.21, "r²SCAN": 0.09}, "part_of_each_relaxation_energy_from_ions_beyond_the_cell_eV": 0.31, "states": [{"charge": 1, "net_spin_μB": 1, "structure_in_HSE06": "One Cu lies between the sites, with 4 O at 1.83 to 1.88 Å and 2 La at 3.21 Å. A 7-fold site of La is empty, 1.07 Å from the Cu.", "relaxation_is_a_rough_one_from_an_extended_curve_in": "HSE06 and r²SCAN", "relaxation_energy_eV": {"HSE06": 0.95, "DD-r²SCAN": 1.04, "HISS": 1.13, "r²SCAN": 0.45}, "phonon_energy_meV": {"HSE06": 21, "DD-r²SCAN": 22, "HISS": 22, "r²SCAN": 15}, "Huang_Rhys_factor": {"HSE06": 36.0, "DD-r²SCAN": 38.0, "HISS": 42.0, "r²SCAN": 14.0}}, {"charge": 0, "net_spin_μB": 0, "structure_in_HSE06": "One Cu lies between the sites, with 4 O at 1.83 to 1.88 Å and 2 La at 3.21 Å. A 7-fold site of La is empty, 1.10 Å from the Cu.", "relaxation_energy_eV": {"HSE06": 1.16, "DD-r²SCAN": 1.2, "HISS": 1.25, "r²SCAN": 0.63}, "phonon_energy_meV": {"HSE06": 24, "DD-r²SCAN": 24, "HISS": 25, "r²SCAN": 24}, "Huang_Rhys_factor": {"HSE06": 41.0, "DD-r²SCAN": 41.0, "HISS": 43.0, "r²SCAN": 18.0}}], "electron_capture": {"reaction": "Cu_La(+1) + e⁻ → Cu_La(0)", "centre": "attractive", "energy_released_eV": {"HSE06": 4.58, "DD-r²SCAN": 4.83, "HISS": 4.66, "r²SCAN": 4.17}, "barrier_rests_on_an_extended_curve_in": "r²SCAN", "barrier_on_the_curves_eV": {"HSE06": "over 2.5", "DD-r²SCAN": "over 2.5", "r²SCAN": "over 2.5"}, "Marcus's_barrier_eV": {"HSE06": "over 2.5", "DD-r²SCAN": "over 2.5", "HISS": "over 2.5", "r²SCAN": "over 2.5"}, "emitted_light_eV": {"HSE06": 3.42, "DD-r²SCAN": 3.63, "HISS": 3.42, "r²SCAN": 3.54}, "its_width_at_0_K_eV": {"HSE06": 0.47, "DD-r²SCAN": 0.47, "HISS": 0.48, "r²SCAN": 0.42}, "absorbed_light_that_frees_the_carrier_eV": {"DD-r²SCAN": 5.87, "HISS": 5.79}, "doubts_on_the_cross_section": "In HSE06 the capture releases over three times its relaxation energy, where one vibration gives far too little, and other routes usually take over. The coupling along the line is very weak, as it is where symmetry forbids it, so other vibrations, or a band just past the edge, may carry the capture. An attractive centre often captures much faster through its hydrogen-like states.", "direct_multiphonon_cross_section_at_300_K_cm²": {"HSE06": "under 1e-24", "DD-r²SCAN": "under 1e-24", "HISS": "under 1e-24", "r²SCAN": "under 1e-24"}, "in_HSE06": {"coupling_eV_per_u½Å": 0.0014, "coupling_taken_at": "Cu_La(+1)", "Sommerfeld_factor_at_300_K": 6.4}}, "hole_capture": {"reaction": "Cu_La(0) + h⁺ → Cu_La(+1)", "centre": "neutral", "energy_released_eV": {"HSE06": 0.66, "DD-r²SCAN": 1.2, "HISS": 1.23, "r²SCAN": 0.05}, "barrier_rests_on_an_extended_curve_in": "HSE06, DD-r²SCAN, HISS and r²SCAN", "barrier_on_the_curves_eV": {"HSE06": 0.03, "DD-r²SCAN": 0.01, "HISS": 0.0, "r²SCAN": 0.09}, "Marcus's_barrier_eV": {"HSE06": 0.04, "DD-r²SCAN": 0.0, "HISS": 0.0, "r²SCAN": 0.11}, "emitted_light_eV": {"DD-r²SCAN": 0.16, "HISS": 0.1}, "absorbed_light_that_frees_the_carrier_eV": {"HSE06": 1.82, "DD-r²SCAN": 2.4, "HISS": 2.48, "r²SCAN": 0.68}, "direct_multiphonon_cross_section_at_300_K_cm²": {"HSE06": 2.3e-15, "DD-r²SCAN": 5.4e-15, "HISS": 5.9e-15, "r²SCAN": 8e-17}, "its_range_among_the_hybrids_in_decades": 0.4, "in_HSE06": {"coupling_eV_per_u½Å": 0.01, "coupling_taken_at": "Cu_La(+1)", "Sommerfeld_factor_at_300_K": 1.0, "coefficient_at_300_K_cm³_per_s": 1.8e-08, "cross_section_cm²": {"150 K": 2.8e-15, "450 K": 2e-15}, "its_activation_energy_near_300_K_eV": -0.01}}, "agreement_between_methods": {"the_level_lies": {"in the gap's lower half": "HSE06, DD-r²SCAN, HISS and r²SCAN"}, "the_lower_barrier_on_the_curves_is": {"the hole's": "HSE06, DD-r²SCAN, HISS and r²SCAN"}, "the_electron's_capture_is": {"inverted": "HSE06, DD-r²SCAN, HISS and r²SCAN"}, "the_hole's_capture_is": {"not inverted": "HSE06 and r²SCAN", "inverted": "DD-r²SCAN and HISS"}, "range_of_λ_among_the_hybrids_as_percent_of_its_mean": 12}, "atoms_in_HSE06": {"orbital_that_takes_the_carrier": "By Löwdin's projections at x = 0.5 and one k-point, which can make like atoms differ, it has 72% on O6 (mostly p) and 5% on La9 (mostly d), and 7% on the half of the atoms that is furthest from the defect.", "bonds_and_near_distances_that_change_most_Å_from_+1_to_0": ["La9–O6 2.678 → 2.402", "O6–La8 2.816 → 2.634", "La6–O7 2.699 → 2.861", "La9–O10 2.296 → 2.412", "La5–O6 2.738 → 2.629", "O7–La7 2.671 → 2.588"], "columns": "atom | place at x = 0, in Å from the defect's middle | move to x = 1, in Å | moments at x = 0 and 1, in μB | Bader charges likewise", "nearest_atoms": ["Cu1 | 0.42 -0.23 -0.23 | 0.01 -0.01 -0.03 | 0.00 0.00 | 1.27 1.27", "O1 | 1.40 1.31 -0.28 | 0.05 -0.04 -0.08 | 0.02 0.00 | -1.23 -1.24", "O2 | -0.37 -1.88 -0.36 | 0.00 -0.01 -0.02 | 0.00 0.00 | -1.23 -1.24", "O3 | -0.26 0.17 -1.92 | -0.01 0.00 -0.03 | 0.00 0.00 | -1.24 -1.24", "O4 | 1.33 -0.76 1.33 | 0.00 -0.01 -0.03 | 0.00 0.00 | -1.25 -1.25", "O5 | -2.52 1.47 -0.39 | -0.03 -0.02 -0.03 | 0.02 0.00 | -1.35 -1.36", "O6 | -0.48 2.65 1.83 | 0.09 0.18 0.06 | 0.84 0.00 | -0.87 -1.44", "O7 | -2.67 -1.08 1.93 | 0.01 -0.06 -0.05 | 0.00 0.00 | -1.44 -1.44", "La1 | 3.56 0.25 0.25 | 0.00 -0.01 -0.01 | 0.00 0.00 | 2.13 2.13", "La2 | 1.57 -3.20 0.23 | 0.01 0.00 0.00 | 0.00 0.00 | 2.14 2.13", "La3 | -0.40 -2.02 -2.90 | 0.00 -0.01 -0.01 | 0.00 0.00 | 2.14 2.14", "La4 | 1.57 1.40 -2.89 | 0.01 -0.01 -0.01 | 0.00 0.00 | 2.14 2.14", "La5 | 1.51 1.35 3.20 | -0.07 0.09 -0.04 | 0.00 0.00 | 2.16 2.16", "La7 | -2.38 -3.12 0.24 | -0.01 0.00 0.00 | 0.00 0.00 | 2.16 2.15", "La8 | 1.58 3.69 0.21 | -0.08 -0.05 0.03 | 0.01 0.00 | 2.15 2.15", "O8 | -2.33 3.60 3.86 | -0.08 0.04 0.09 | 0.03 0.00 | -1.39 -1.39", "O9 | 1.50 3.60 3.85 | 0.07 0.04 0.08 | 0.01 0.00 | -1.39 -1.39", "La9 | -0.41 4.90 3.28 | -0.01 -0.10 -0.01 | 0.03 0.00 | 2.13 2.13", "O10 | -0.41 7.11 3.89 | 0.00 0.01 0.01 | 0.02 0.00 | -1.39 -1.40"]}, "curves_in_HSE06": {"columns": "x | Q in u½Å | the cell's energy in eV above its own minimum, of Cu_La(+1) | of Cu_La(0). Brackets mark a point that the curve leaves out, as one charge's electrons are changing their state there or before it, and a dash one that wasn't obtained.", "points": ["-1.88 | -7.00 | 2.604 | 6.083", "-1.39 | -5.16 | 1.402 | 4.361", "-0.91 | -3.40 | 0.603 | 2.916", "-0.45 | -1.68 | 0.146 | 1.732", "0.00 | 0.00 | 0.000 | 0.851", "0.25 | 0.93 | 0.043 | 0.488", "0.50 | 1.86 | 0.169 | 0.222", "0.75 | 2.79 | 0.364 | 0.057", "1.00 | 3.72 | (0.586) | 0.000", "1.39 | 5.19 | (0.762) | 0.151", "1.78 | 6.62 | – | 0.617", "2.16 | 8.02 | – | 1.420", "2.53 | 9.42 | – | 2.623"]}, "host_crystal": {"primitive_cell_Å": ["3.9352 0.0000 0.0000", "-1.9676 3.4080 0.0000", "0.0000 0.0000 6.1270"], "supercell_matrix": [[2, 4, 0], [2, -2, 0], [-1, -2, -2]], "nearest_image_Å": 13.6, "means_over_directions_in_r²SCAN": {"optical_permittivity": 4.45, "static_permittivity": 26.2, "mean_longitudinal_optical_phonon_meV": 64}, "masses_of_one_band_and_valley_in_HSE06": {"electron": {"density_of_states": 1.0, "harmonic_mean": 1.0}, "hole": {"density_of_states": 2.3, "harmonic_mean": 1.9}}}, "notes_on_the_results": {"notes_with_values_in_HSE06_unless_they_name_another_method": ["In Cu_La(+1), Cu has left its site.", "The search for starts, in HSE06 or r²SCAN, met a state well under its own lowest Cu_La(+1), at this charge or another, in which the host had rearranged further or another defect had formed. That state wasn't taken as a start.", "In Cu_La(0), Cu has left its site.", "With no defect, this host traps two holes in HSE06 as an O–O bond, and this level is little deeper than that, if at all. "]}, "run_times": ["HSE06 relaxation and search for lower electronic states in our DFT code, 3 runs (120 atoms): 26 to 37 s each on one H100.", "HSE06 in our DFT code: both charges' relaxations, the points of both curves, and the searches for lower electronic states (120 atoms): 245 s on one H100.", "HSE06 relaxation of the perfect supercell, and band edges in the primitive cell, in our DFT code (120 atoms): 19 s on one H200.", "HSE06 electron–phonon couplings with the band edges in our DFT code (120 atoms): 239 s on one H100.", "DD-r²SCAN in our DFT code: both charges' relaxations, the points of both curves, and the searches for lower electronic states (120 atoms): 260 s on one H100.", "DD-r²SCAN relaxation of the perfect supercell, and band edges in the primitive cell, in our DFT code (120 atoms): 19 s on one H200.", "HISS in our DFT code: both charges' relaxations, the points of both curves, and the searches for lower electronic states (120 atoms): 272 s on one H100.", "HISS relaxation of the perfect supercell, and band edges in the primitive cell, in our DFT code (120 atoms): 31 s on one H200.", "r²SCAN in our DFT code: both charges' relaxations, the points of both curves, and the searches for lower electronic states (120 atoms): 1,240 s on 32 vCPUs (AMD EPYC 9755).", "r²SCAN relaxation of the perfect supercell, and band edges in the primitive cell, in our DFT code (120 atoms): 18 s on 32 vCPUs (AMD EPYC)."]}